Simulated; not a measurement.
{"material": "amorphous In₁₉Se₈₁", "nominal_atomic_percent": {"In": 19.0, "Se": 81.0}, "how_its_cells_were_made": "A learned potential (a NEP) cooled 6 melts of about 100 atoms (starting temperature 1200 K) at 0.7 K/ps, under 0.3 GPa, and another, PET-MAD, annealed them. VASP, in r²SCAN+rVV10 without spin, then relaxed each glass's atoms and volume at 0 K. The melts were cooled under a load, which was chosen to bring six trial glasses near their measured densities. So fast a quench leaves more disorder than a real glass has, and the composition may really crystallise or unmix.", "cells": 6, "density": {"method": "The volume that VASP's r²SCAN+rVV10 gave after the learned potential's quench.", "known_error": "It was about 4% under the measured density in 32 chalcogenide glasses and films.", "g_per_cm3": 4.88}, "thermal_conductivity": {"method": "Calculated by the harmonic theory of Allen and Feldman, in r²SCAN+rVV10 without spin, by our plane-wave PAW DFT code. That relaxed each cell's atoms again at its volume, to 0.003 eV/Å, and found its force constants by perturbation theory, at 300 eV and Γ. They were interpolated to 4×4×4 wavevectors, with the long-ranged forces of the Born charges. Those forces are left out in cells 1, 3, 4, 5 and 6, where the filled and empty levels at that k-point, which may be a defect's, lie within 0.5 eV, and the levels there are smeared by 0.05 eV. A mode's diffusivity sums its couplings to the others by the heat flux, and we gave that sum's delta function a Gaussian's standard deviation of 0.34 to 0.38 meV, which is four spacings of the lower half of the modes. The modes have Bose–Einstein statistics, and the structure is frozen at every temperature. Anharmonicity, the long free paths of sound waves, any electrons' heat and a film's interfaces are left out.", "known_error": "It usually reads low, and it failed its check on changes. For about 35 chalcogenide glasses and films at room temperature, it gave a median of about 0.75 of the measured value, and 0.6 to 1.15 for eight in ten. Most bulk selenides read about 0.7, as did Ge₂Sb₂Te₅, the best-measured film, while one laboratory's films and two Te-rich glasses mostly read high. It followed the changes among bulk Ge–Ga–Se glasses, but among like tellurides it did worse than assuming none. Other temperatures are unchecked, and many such glasses soften or crystallise below 600 K.", "numerical_tests": "In tests on about ten chalcogenide cells, another k-point moved the value at 300 K by up to 4%, and the recommended 500 eV by about 1% at most. Leaving out the Born charges' forces lowered it by 2 to 6%. VASP's force constants, with our own sum, gave 7% more in one cell. Twice the atoms moved GeSe₂'s by −1 ± 3%.", "cautions": ["Some of these results are doubtful; see the notes after them."], "at_300_k_w_per_m_k": 0.155, "its_standard_error_over_the_cells": 0.003, "by_cell_at_300_k_w_per_m_k": {"1": 0.147, "2": 0.165, "3": 0.152, "4": 0.15, "5": 0.152, "6": 0.162}, "thermal_diffusivity_at_300_k_mm2_per_s": 0.114, "by_temperature_w_per_m_k": {"100 K": 0.142, "150 K": 0.149, "200 K": 0.152, "250 K": 0.154, "300 K": 0.155, "400 K": 0.156, "500 K": 0.156, "600 K": 0.156}, "notes_on_the_results": {"cautions": ["In cell 4, the Bragg reflections are near or over our limit for a glass, so there may be some crystalline order."]}}, "minimum_thermal_conductivity": {"method": "Cahill and Pohl's formula, for comparison, with the speeds of sound from Voigt's averages of VASP's r²SCAN+rVV10 elastic constants. For those a learned potential proposed how the ions follow a strain.", "known_error": "It reads high. For about 35 chalcogenides, the value at 300 K was a median 1.3 times the measured one, and 1.1 to 2.1 for eight in ten. Such cells' Young's moduli average about 14% under the measured ones, so the speeds are probably a little low.", "longitudinal_and_transverse_speeds_km_per_s": [2.38, 1.31], "at_300_k_w_per_m_k": 0.29, "at_high_temperature_w_per_m_k": 0.29}, "thermodynamics": {"method": "Our harmonic sums over the same r²SCAN+rVV10 modes of our DFT code, at constant volume.", "known_error": "They weren't checked against measurements. They leave out anharmonicity, expansion, the glass transition and the configurational entropy.", "heat_capacity_j_per_g_k": {"100 K": 0.216, "150 K": 0.25, "200 K": 0.266, "250 K": 0.274, "300 K": 0.279, "400 K": 0.284, "500 K": 0.287, "600 K": 0.288}, "vibrational_entropy_at_300_k_j_per_k_and_mole_of_atoms": 43.7, "zero_point_energy_mev_per_atom": 23.5}, "vibrations": {"method": "Our sums over the same harmonic r²SCAN+rVV10 modes and Allen–Feldman diffusivities of our DFT code, with the cells pooled. A participation ratio is 1 where all atoms share a mode's energy equally.", "known_error": "They weren't checked against measurements. In four cells of various glasses, VASP's wavenumbers agreed within about 5 cm⁻¹ (root mean square). So small a cell describes the lowest band poorly, and overstates a localised mode's participation ratio.", "columns": ["per cent of the modes", "their mean diffusivity in mm²/s", "per cent of the conductivity at 300 K", "their mean participation ratio at Γ", "per cent of the infrared intensity at Γ, by the Born charges of cell 2"], "by_wavenumber_per_cm": {"0 to 20": [2.5, 0.467, 10.7, 0.35, 0.6], "20 to 40": [9.6, 0.267, 23.6, 0.45, 1.5], "40 to 60": [12.6, 0.192, 22.2, 0.48, 2.6], "60 to 80": [11.6, 0.155, 16.3, 0.46, 5.1], "80 to 100": [9.8, 0.117, 10.4, 0.41, 5.3], "100 to 120": [7.9, 0.081, 5.7, 0.31, 4.7], "120 to 140": [5.7, 0.048, 2.4, 0.21, 8.1], "140 to 160": [5.7, 0.037, 1.8, 0.16, 9.8], "160 to 180": [6.5, 0.041, 2.3, 0.18, 17.4], "180 to 200": [5.4, 0.034, 1.6, 0.16, 15.3], "200 to 220": [6.7, 0.028, 1.6, 0.16, 15.9], "220 to 240": [4.9, 0.017, 0.7, 0.1, 5.9], "240 to 260": [5.5, 0.009, 0.4, 0.07, 4.6], "260 to 280": [4.7, 0.007, 0.2, 0.05, 2.8], "280 to 300": [0.6, 0.002, 0.0, 0.03, 0.1], "300 to 320": [0.3, 0.0, 0.0, 0.02, 0.2]}}, "run_times": ["r²SCAN+rVV10 relaxation, perturbation theory and Allen–Feldman sums in our DFT code, 5 runs (97 to 104 atoms): 967 to 1,176 s each on 16 vCPUs (AMD EPYC).", "r²SCAN+rVV10 relaxation, perturbation theory with a field and Allen–Feldman sums in our DFT code (97 atoms): 1,226 s on 16 vCPUs (AMD EPYC)."]}